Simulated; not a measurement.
{"material": "monolayer MoSe₂ on Pb(111)", "family": "contacts to monolayer semiconductors", "design": {"channel": "MoSe2", "contact": "Pb", "face": null}, "system": "monolayer MoSe₂ on Pb(111)", "channel": "MoSe₂", "contact": "Pb", "contact_structure": "fcc", "contact_face": "(111)", "method": "One unstrained sheet on a slab of the contact, relaxed in r²SCAN+rVV10 by our DFT code, with 0.1 eV of Gaussian smearing, from a structure that the learned potential PET-MAD had chosen and relaxed. The Fermi level and the electrostatic potential are from r²SCAN+rVV10 single points in our DFT code. The work of separation is from r²SCAN+rVV10 single points on the whole and its two parts, in our DFT code. The free sheet's HSE06 band edges, from our DFT code, with corrections for spin–orbit coupling and the k-mesh from r²SCAN+rVV10 in VASP 6.6.1 (our patched build), are placed by the electrostatic potential at the sheet's innermost atoms. The values are the cells' weighted mean. The sheet can shift the work function even of this contact's underside, so that is taken from a single point on each bare slab, with the contact's atoms left in place, in r²SCAN+rVV10 in our DFT code. The change in the vacuum level is counted from that bare underside too, so it includes any change that the sheet makes by moving the contact's top atoms.", "check_against_measurements": {"summary": "Against published spectra of 18 monolayers on clean conductors (such as those of Bruix et al.), hole barriers were 0.20 eV off (root mean square, and 0.64 at worst), and the change from one channel to another 0.13 eV off, while three monolayer transistors' electron barriers (Xing et al. and Liu et al.) were 0.16 to 0.63 eV under the calculated ones. The change from one contact to another is much less sure: in those spectra it was 0.23 eV off, no better than predicting no change (0.20), and in devices, mostly of thicker flakes that were calculated as one sheet, it was 0.34 eV off against 0.42, a gain that rests on one laboratory's series, with only 5 of 14 large calculated changes measured at half their size or more. One more measured contact gave no result, as its relaxation didn't settle. A later comparison, with one spectrum each of MoSSe, WSSe, PtTe₂, phosphorene, arsenene and PbI₂ (such as that of Sakano et al.), was worse: their hole barriers were 0.38 eV off (0.73 for phosphorene), and a change of channel 0.41 eV, against 0.73 for predicting none. Beyond those, only the dichalcogenides of Mo and W, PtSe₂, InSe and GaSe were compared. The other properties, the metallic compounds and most of the other contacts weren't.", "properties": {"electron barrier": {"bar": "missed, with an error of 0.23 eV in a change of contact in spectra, against 0.20 for predicting no change, though it met the bar in devices and, over all the spectra, for a change of channel", "least_change_taken_as_resolved": "0.45 eV"}, "hole barrier": {"bar": "missed, with an error of 0.23 eV in a change of contact in spectra, against 0.20 for predicting no change, though it met the bar in devices and, over all the spectra, for a change of channel", "least_change_taken_as_resolved": "0.45 eV"}}, "failed": {"a barrier's change between two contacts, against spectra": "an error in a change of 0.23 eV, against a bar of 0.40 and 0.20 for predicting no change, though it beat that against devices"}}, "limits": "This is an ideal, clean and static contact to an undoped sheet, unlike a metal that is evaporated straight onto one. The free sheet's edges are moved rigidly, which leaves out the contact's screening of the gap and the mixing of their states. Barriers read from transistors can be far lower. Only pure Fe, Co and Ni have spin, and no charge density wave is looked for, though a contact's free top layer can relax into one. A thin slab's work function and the change in its vacuum level swing with its thickness, and the sheet can settle differently on each slab. Here the two slabs' changes are 0.02 eV apart (0.6% of the work function).", "definitions": "The electron barrier is the sheet's conduction edge less the Fermi level, and the hole barrier the Fermi level less its valence edge. The spacing is between the two facing planes of atoms. The work of separation parts the two without letting either relax.", "free_sheet": {"structure": "2H", "lattice_A": [3.304, 3.304], "ionisation_energy_eV": 5.622, "electron_affinity_eV": 3.817}, "values": {"electron_barrier_eV": 0.452, "hole_barrier_eV": 1.353, "work_function_of_slab_underside_eV": 3.801, "vacuum_level_change_on_adding_sheet_eV": 0.478, "rigid_work_of_separation_J_per_m2": 0.441, "spacing_between_outer_planes_A": 3.313}, "cells": [{"contact_thickness": "4 planes", "contact_strains": [-0.0184, -0.0184], "area_A2": 122.88, "weight": 0.5, "values": {"electron_barrier_eV": 0.533, "hole_barrier_eV": 1.272, "work_function_of_slab_underside_eV": 3.87, "vacuum_level_change_on_adding_sheet_eV": 0.49, "rigid_work_of_separation_J_per_m2": 0.422, "spacing_between_outer_planes_A": 3.372}, "largest_force_eV_per_A": 0.01, "structure_from_learned_potential": {"cell_A": [[-3.304, 11.444, 0.0], [-8.259, -8.583, 0.0], [0.0, 0.0, 29.505]], "symbols": ["Mo", "Se", "Se", "Mo", "Se", "Se", "Mo", "Se", "Se", "Mo", "Se", "Se", "Mo", "Se", "Se", "Mo", "Se", "Se", "Mo", "Se", "Se", "Mo", "Se", "Se", "Mo", "Se", "Se", "Mo", "Se", "Se", "Mo", "Se", "Se", "Mo", "Se", "Se", "Mo", "Se", "Se", "Pb", "Pb", "Pb", "Pb", "Pb", "Pb", "Pb", "Pb", "Pb", "Pb", "Pb", "Pb", "Pb", "Pb", "Pb", "Pb", "Pb", "Pb", "Pb", "Pb", "Pb", "Pb", "Pb", "Pb", "Pb", "Pb", "Pb", "Pb", "Pb", "Pb", "Pb", "Pb", "Pb", "Pb", "Pb", "Pb", "Pb", "Pb", "Pb", "Pb", "Pb", "Pb", "Pb", "Pb", "Pb", "Pb", "Pb", "Pb"], "positions_A": [[-13.931, -0.492, 20.848], [-13.932, 1.415, 22.505], [-13.928, 1.416, 19.194], [-15.583, 2.371, 20.848], [-15.585, 4.276, 22.505], [-15.582, 4.276, 19.193], [-17.237, 5.229, 20.847], [-17.239, 7.137, 22.504], [-17.238, 7.135, 19.194], [-12.28, 2.371, 20.847], [-12.281, 4.277, 22.505], [-12.281, 4.28, 19.193], [-13.934, 5.231, 20.848], [-13.934, 7.138, 22.505], [-13.934, 7.137, 19.192], [-15.586, 8.09, 20.848], [-15.585, 9.997, 22.505], [-15.583, 9.996, 19.193], [-10.631, 5.233, 20.847], [-10.63, 7.139, 22.504], [-10.63, 7.143, 19.193], [-12.283, 8.093, 20.847], [-12.281, 9.999, 22.503], [-12.28, 10.0, 19.192], [-13.933, 10.953, 20.847], [-13.933, 12.86, 22.504], [-13.932, 12.86, 19.191], [-7.328, 5.23, 20.847], [-7.326, 7.137, 22.504], [-7.324, 7.139, 19.199], [-8.978, 8.094, 20.847], [-8.977, 9.999, 22.504], [-8.973, 10.002, 19.193], [-10.629, 10.954, 20.847], [-10.63, 12.86, 22.503], [-10.629, 12.86, 19.191], [-12.282, 13.814, 20.846], [-12.283, 15.721, 22.504], [-12.284, 15.723, 19.192], [0.013, -0.006, 15.763], [-1.648, 5.707, 15.76], [-2.472, 2.37, 15.744], [-3.296, -0.968, 15.756], [-4.127, -4.306, 15.782], [-4.129, 8.099, 15.75], [-4.946, 4.757, 15.757], [-5.771, 1.412, 15.763], [-6.604, -1.925, 15.748], [-7.428, -5.261, 15.759], [-8.242, 3.799, 15.753], [-9.081, 0.463, 15.738], [-9.636, 2.384, 12.927], [-7.984, -3.338, 12.927], [-0.551, 1.907, 12.927], [-1.376, -1.43, 12.927], [-5.506, 6.676, 12.927], [-2.202, 7.63, 12.927], [-3.028, 4.292, 12.927], [-3.854, 0.954, 12.927], [-4.68, -2.384, 12.927], [-5.506, -5.722, 12.927], [-6.332, 3.338, 12.927], [-7.158, 0.0, 12.927], [-7.708, 1.907, 9.818], [-6.057, -3.815, 9.818], [-6.883, -7.153, 9.818], [-2.753, 9.537, 9.818], [-3.579, 6.199, 9.818], [-8.534, -1.43, 9.818], [-1.101, 3.815, 9.818], [-1.927, 0.477, 9.818], [-2.753, -2.861, 9.818], [-6.883, 5.245, 9.818], [-4.405, 2.861, 9.818], [-5.231, -0.477, 9.818], [-5.781, 1.43, 7.0], [-4.13, -4.292, 7.0], [-8.259, 3.815, 7.0], [-9.085, 0.477, 7.0], [-1.652, 5.722, 7.0], [-6.607, -1.907, 7.0], [-7.433, -5.245, 7.0], [0.0, 0.0, 7.0], [-4.13, 8.106, 7.0], [-4.956, 4.768, 7.0], [-2.478, 2.384, 7.0], [-3.304, -0.954, 7.0]]}, "structure_after_dft": {"cell_A": [[-3.304, 11.444, 0.0], [-8.259, -8.583, 0.0], [0.0, 0.0, 29.505]], "symbols": ["Mo", "Se", "Se", "Mo", "Se", "Se", "Mo", "Se", "Se", "Mo", "Se", "Se", "Mo", "Se", "Se", "Mo", "Se", "Se", "Mo", "Se", "Se", "Mo", "Se", "Se", "Mo", "Se", "Se", "Mo", "Se", "Se", "Mo", "Se", "Se", "Mo", "Se", "Se", "Mo", "Se", "Se", "Pb", "Pb", "Pb", "Pb", "Pb", "Pb", "Pb", "Pb", "Pb", "Pb", "Pb", "Pb", "Pb", "Pb", "Pb", "Pb", "Pb", "Pb", "Pb", "Pb", "Pb", "Pb", "Pb", "Pb", "Pb", "Pb", "Pb", "Pb", "Pb", "Pb", "Pb", "Pb", "Pb", "Pb", "Pb", "Pb", "Pb", "Pb", "Pb", "Pb", "Pb", "Pb", "Pb", "Pb", "Pb", "Pb", "Pb", "Pb"], "positions_A": [[-13.927, -0.487, 20.776], [-13.926, 1.422, 22.43], [-13.926, 1.418, 19.11], [-15.579, 2.373, 20.773], [-15.58, 4.28, 22.429], [-15.581, 4.278, 19.105], [-17.233, 5.23, 20.772], [-17.233, 7.137, 22.431], [-17.237, 7.138, 19.113], [-12.276, 2.376, 20.771], [-12.279, 4.282, 22.429], [-12.278, 4.283, 19.105], [-13.93, 5.234, 20.771], [-13.93, 7.14, 22.429], [-13.933, 7.141, 19.105], [-15.582, 8.093, 20.773], [-15.578, 10.002, 22.43], [-15.583, 10.0, 19.111], [-10.628, 5.236, 20.774], [-10.63, 7.144, 22.43], [-10.627, 7.145, 19.112], [-12.282, 8.096, 20.771], [-12.279, 10.004, 22.426], [-12.279, 10.003, 19.103], [-13.929, 10.957, 20.769], [-13.929, 12.864, 22.427], [-13.929, 12.865, 19.104], [-7.323, 5.232, 20.777], [-7.322, 7.142, 22.433], [-7.322, 7.141, 19.122], [-8.976, 8.097, 20.776], [-8.974, 10.005, 22.429], [-8.971, 10.002, 19.11], [-10.626, 10.956, 20.769], [-10.627, 12.862, 22.427], [-10.626, 12.862, 19.104], [-12.278, 13.817, 20.77], [-12.281, 15.723, 22.43], [-12.28, 15.728, 19.113], [0.003, 0.009, 15.733], [-1.664, 5.723, 15.735], [-2.479, 2.385, 15.731], [-3.312, -0.948, 15.735], [-4.134, -4.291, 15.736], [-4.136, 8.127, 15.74], [-4.948, 4.776, 15.737], [-5.773, 1.424, 15.734], [-6.621, -1.921, 15.74], [-7.439, -5.256, 15.736], [-8.242, 3.811, 15.739], [-9.083, 0.479, 15.743], [-9.636, 2.384, 12.922], [-7.984, -3.338, 12.922], [-0.551, 1.907, 12.922], [-1.376, -1.43, 12.922], [-5.506, 6.676, 12.922], [-2.202, 7.63, 12.922], [-3.028, 4.292, 12.922], [-3.854, 0.954, 12.922], [-4.68, -2.384, 12.922], [-5.506, -5.722, 12.922], [-6.332, 3.338, 12.922], [-7.158, 0.0, 12.922], [-7.708, 1.907, 9.946], [-6.057, -3.815, 9.946], [-6.883, -7.153, 9.946], [-2.753, 9.537, 9.946], [-3.579, 6.199, 9.946], [-8.534, -1.43, 9.946], [-1.101, 3.815, 9.946], [-1.927, 0.477, 9.946], [-2.753, -2.861, 9.946], [-6.883, 5.245, 9.946], [-4.405, 2.861, 9.946], [-5.231, -0.477, 9.946], [-5.781, 1.43, 7.163], [-4.13, -4.292, 7.163], [-8.259, 3.815, 7.163], [-9.085, 0.477, 7.163], [-1.652, 5.722, 7.163], [-6.607, -1.907, 7.163], [-7.433, -5.245, 7.163], [0.0, 0.0, 7.163], [-4.13, 8.106, 7.163], [-4.956, 4.768, 7.163], [-2.478, 2.384, 7.163], [-3.304, -0.954, 7.163]]}}, {"contact_thickness": "5 planes", "contact_strains": [-0.0184, -0.0184], "area_A2": 122.88, "weight": 0.5, "values": {"electron_barrier_eV": 0.371, "hole_barrier_eV": 1.434, "work_function_of_slab_underside_eV": 3.731, "vacuum_level_change_on_adding_sheet_eV": 0.467, "rigid_work_of_separation_J_per_m2": 0.459, "spacing_between_outer_planes_A": 3.254}, "largest_force_eV_per_A": 0.023, "structure_from_learned_potential": {"cell_A": [[-3.304, 11.444, 0.0], [-8.259, -8.583, 0.0], [0.0, 0.0, 32.409]], "symbols": ["Mo", "Se", "Se", "Mo", "Se", "Se", "Mo", "Se", "Se", "Mo", "Se", "Se", "Mo", "Se", "Se", "Mo", "Se", "Se", "Mo", "Se", "Se", "Mo", "Se", "Se", "Mo", "Se", "Se", "Mo", "Se", "Se", "Mo", "Se", "Se", "Mo", "Se", "Se", "Mo", "Se", "Se", "Pb", "Pb", "Pb", "Pb", "Pb", "Pb", "Pb", "Pb", "Pb", "Pb", "Pb", "Pb", "Pb", "Pb", "Pb", "Pb", "Pb", "Pb", "Pb", "Pb", "Pb", "Pb", "Pb", "Pb", "Pb", "Pb", "Pb", "Pb", "Pb", "Pb", "Pb", "Pb", "Pb", "Pb", "Pb", "Pb", "Pb", "Pb", "Pb", "Pb", "Pb", "Pb", "Pb", "Pb", "Pb", "Pb", "Pb", "Pb", "Pb", "Pb", "Pb", "Pb", "Pb", "Pb", "Pb", "Pb", "Pb", "Pb", "Pb", "Pb"], "positions_A": [[-13.936, -0.491, 23.751], [-13.937, 1.415, 25.409], [-13.934, 1.417, 22.097], [-15.588, 2.37, 23.752], [-15.59, 4.276, 25.409], [-15.587, 4.276, 22.096], [-17.241, 5.23, 23.751], [-17.243, 7.137, 25.408], [-17.242, 7.136, 22.097], [-12.285, 2.371, 23.751], [-12.286, 4.277, 25.409], [-12.286, 4.279, 22.096], [-13.938, 5.231, 23.753], [-13.939, 7.138, 25.409], [-13.938, 7.137, 22.095], [-15.59, 8.091, 23.751], [-15.59, 9.998, 25.408], [-15.587, 9.998, 22.096], [-10.636, 5.232, 23.751], [-10.635, 7.138, 25.408], [-10.635, 7.142, 22.096], [-12.287, 8.093, 23.75], [-12.287, 9.999, 25.408], [-12.285, 10.0, 22.096], [-13.938, 10.953, 23.75], [-13.938, 12.86, 25.408], [-13.936, 12.861, 22.095], [-7.332, 5.229, 23.75], [-7.331, 7.137, 25.408], [-7.329, 7.139, 22.102], [-8.983, 8.094, 23.751], [-8.982, 9.998, 25.409], [-8.98, 10.001, 22.096], [-10.634, 10.953, 23.751], [-10.635, 12.86, 25.408], [-10.633, 12.859, 22.095], [-12.287, 13.814, 23.75], [-12.287, 15.722, 25.408], [-12.288, 15.722, 22.096], [0.021, -0.014, 18.705], [-1.638, 5.702, 18.702], [-2.465, 2.363, 18.681], [-3.284, -0.976, 18.7], [-4.118, -4.313, 18.734], [-4.12, 8.086, 18.692], [-4.941, 4.747, 18.703], [-5.767, 1.406, 18.704], [-6.591, -1.927, 18.691], [-7.42, -5.261, 18.704], [-8.24, 3.795, 18.696], [-9.074, 0.456, 18.678], [-9.636, 2.384, 15.844], [-7.984, -3.338, 15.844], [-0.551, 1.907, 15.844], [-1.376, -1.43, 15.844], [-5.506, 6.676, 15.844], [-2.202, 7.63, 15.844], [-3.028, 4.292, 15.844], [-3.854, 0.954, 15.844], [-4.68, -2.384, 15.844], [-5.506, -5.722, 15.844], [-6.332, 3.338, 15.844], [-7.158, 0.0, 15.844], [-7.708, 1.907, 12.86], [-6.057, -3.815, 12.86], [-6.883, -7.153, 12.86], [-2.753, 9.537, 12.86], [-3.579, 6.199, 12.86], [-8.534, -1.43, 12.86], [-1.101, 3.815, 12.86], [-1.927, 0.477, 12.86], [-2.753, -2.861, 12.86], [-6.883, 5.245, 12.86], [-4.405, 2.861, 12.86], [-5.231, -0.477, 12.86], [-5.781, 1.43, 9.844], [-4.13, -4.292, 9.844], [-8.259, 3.815, 9.844], [-9.085, 0.477, 9.844], [-1.652, 5.722, 9.844], [-6.607, -1.907, 9.844], [-7.433, -5.245, 9.844], [0.0, 0.0, 9.844], [-4.13, 8.106, 9.844], [-4.956, 4.768, 9.844], [-2.478, 2.384, 9.844], [-3.304, -0.954, 9.844], [-3.854, 0.954, 7.0], [-5.506, 6.676, 7.0], [-6.332, 3.338, 7.0], [-7.158, 0.0, 7.0], [-7.984, -3.338, 7.0], [-4.68, -2.384, 7.0], [-8.81, 5.722, 7.0], [-9.636, 2.384, 7.0], [-2.202, 7.63, 7.0], [-3.028, 4.292, 7.0], [-0.551, 1.907, 7.0], [-1.376, -1.43, 7.0]]}, "structure_after_dft": {"cell_A": [[-3.304, 11.444, 0.0], [-8.259, -8.583, 0.0], [0.0, 0.0, 32.409]], "symbols": ["Mo", "Se", "Se", "Mo", "Se", "Se", "Mo", "Se", "Se", "Mo", "Se", "Se", "Mo", "Se", "Se", "Mo", "Se", "Se", "Mo", "Se", "Se", "Mo", "Se", "Se", "Mo", "Se", "Se", "Mo", "Se", "Se", "Mo", "Se", "Se", "Mo", "Se", "Se", "Mo", "Se", "Se", "Pb", "Pb", "Pb", "Pb", "Pb", "Pb", "Pb", "Pb", "Pb", "Pb", "Pb", "Pb", "Pb", "Pb", "Pb", "Pb", "Pb", "Pb", "Pb", "Pb", "Pb", "Pb", "Pb", "Pb", "Pb", "Pb", "Pb", "Pb", "Pb", "Pb", "Pb", "Pb", "Pb", "Pb", "Pb", "Pb", "Pb", "Pb", "Pb", "Pb", "Pb", "Pb", "Pb", "Pb", "Pb", "Pb", "Pb", "Pb", "Pb", "Pb", "Pb", "Pb", "Pb", "Pb", "Pb", "Pb", "Pb", "Pb", "Pb", "Pb"], "positions_A": [[-13.93, -0.485, 23.551], [-13.929, 1.425, 25.204], [-13.929, 1.42, 21.882], [-15.581, 2.375, 23.545], [-15.583, 4.282, 25.203], [-15.584, 4.28, 21.874], [-17.236, 5.23, 23.544], [-17.235, 7.138, 25.206], [-17.241, 7.141, 21.887], [-12.278, 2.379, 23.543], [-12.283, 4.283, 25.203], [-12.281, 4.286, 21.874], [-13.934, 5.236, 23.543], [-13.933, 7.142, 25.203], [-13.937, 7.142, 21.874], [-15.586, 8.094, 23.546], [-15.58, 10.003, 25.203], [-15.587, 10.001, 21.883], [-10.633, 5.238, 23.547], [-10.635, 7.146, 25.205], [-10.629, 7.147, 21.885], [-12.286, 8.098, 23.542], [-12.282, 10.006, 25.198], [-12.282, 10.004, 21.871], [-13.932, 10.959, 23.54], [-13.932, 12.865, 25.199], [-13.932, 12.867, 21.872], [-7.326, 5.234, 23.552], [-7.325, 7.144, 25.209], [-7.325, 7.143, 21.898], [-8.979, 8.099, 23.551], [-8.978, 10.009, 25.203], [-8.974, 10.003, 21.882], [-10.63, 10.957, 23.54], [-10.63, 12.863, 25.199], [-10.63, 12.864, 21.873], [-12.281, 13.818, 23.542], [-12.285, 15.724, 25.205], [-12.283, 15.73, 21.887], [0.0, 0.014, 18.624], [-1.668, 5.725, 18.627], [-2.483, 2.385, 18.625], [-3.302, -0.943, 18.625], [-4.134, -4.288, 18.615], [-4.13, 8.123, 18.629], [-4.954, 4.764, 18.625], [-5.775, 1.422, 18.624], [-6.619, -1.91, 18.631], [-7.45, -5.244, 18.625], [-8.255, 3.812, 18.627], [-9.086, 0.48, 18.639], [-9.636, 2.384, 15.856], [-7.984, -3.338, 15.856], [-0.551, 1.907, 15.856], [-1.376, -1.43, 15.856], [-5.506, 6.676, 15.856], [-2.202, 7.63, 15.856], [-3.028, 4.292, 15.856], [-3.854, 0.954, 15.856], [-4.68, -2.384, 15.856], [-5.506, -5.722, 15.856], [-6.332, 3.338, 15.856], [-7.158, 0.0, 15.856], [-7.708, 1.907, 12.989], [-6.057, -3.815, 12.989], [-6.883, -7.153, 12.989], [-2.753, 9.537, 12.989], [-3.579, 6.199, 12.989], [-8.534, -1.43, 12.989], [-1.101, 3.815, 12.989], [-1.927, 0.477, 12.989], [-2.753, -2.861, 12.989], [-6.883, 5.245, 12.989], [-4.405, 2.861, 12.989], [-5.231, -0.477, 12.989], [-5.781, 1.43, 10.094], [-4.13, -4.292, 10.094], [-8.259, 3.815, 10.094], [-9.085, 0.477, 10.094], [-1.652, 5.722, 10.094], [-6.607, -1.907, 10.094], [-7.433, -5.245, 10.094], [0.0, 0.0, 10.094], [-4.13, 8.106, 10.094], [-4.956, 4.768, 10.094], [-2.478, 2.384, 10.094], [-3.304, -0.954, 10.094], [-3.854, 0.954, 7.376], [-5.506, 6.676, 7.376], [-6.332, 3.338, 7.376], [-7.158, 0.0, 7.376], [-7.984, -3.338, 7.376], [-4.68, -2.384, 7.376], [-8.81, 5.722, 7.376], [-9.636, 2.384, 7.376], [-2.202, 7.63, 7.376], [-3.028, 4.292, 7.376], [-0.551, 1.907, 7.376], [-1.376, -1.43, 7.376]]}}], "run_times": ["starting structure from the learned potential PET-MAD, 2 runs (87 to 99 atoms): 29 to 31 s each on 16 vCPUs (AMD EPYC).", "r²SCAN+rVV10 relaxation in our DFT code (87 atoms): 619 s on 16 vCPUs (AMD EPYC).", "r²SCAN+rVV10 single point in our DFT code, 2 runs (87 to 99 atoms): 137 to 160 s each on 60 vCPUs (AMD EPYC).", "r²SCAN+rVV10 single points on the whole and its two parts in our DFT code (87 atoms): 141 s on 16 vCPUs (AMD EPYC).", "r²SCAN+rVV10 relaxation in our DFT code (99 atoms): 425 s on 60 vCPUs (AMD EPYC).", "r²SCAN+rVV10 single points on the whole and its two parts in our DFT code (99 atoms): 103 s on 60 vCPUs (AMD EPYC).", "single point in r²SCAN+rVV10, in our DFT code, 2 runs (48 to 60 atoms): 67 to 105 s each on 16 vCPUs (AMD EPYC)."]}